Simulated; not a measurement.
{"property": "capture of carriers at a defect's level", "host": "β-Si₃N₄", "formula": "Si3N4", "space_group": "P6_3/m", "defect": "Al on a site of Si next to Ge on a site of Si", "symbol": "Al_Si–Ge_Si", "level": "(-2/-3)", "method": "Every value is calculated by DFT, and not measured, in our plane-wave PAW DFT code. Each is under its method's name: the screened hybrid HSE06; DD-r²SCAN, which is r²SCAN with a share of 1/ε∞ = 0.248 of unscreened exact exchange; the middle-range hybrid HISS; or plain r²SCAN, whose gap is too narrow. The cell has 168 sites, on r²SCAN's lattice, with one mean-value k-point and smooth cutoffs centred on 480 eV (HSE06 and HISS) and 510 eV (DD-r²SCAN and r²SCAN). Each charge's start came from a search of many sites, shapes and spins in r²SCAN and HSE06, on an earlier build. HSE06 relaxed those starts. To find two states that a downhill path joins, one charge's structure is then given the other charge and relaxed. Each method relaxed both states at those spins, and followed each along the line through the minima, with closed shells kept unpolarised. Lower electronic states were searched for at both minima's structures, and not at the other points. The points take a looser SCF tolerance than the default, which moved a test's energy by under 0.2 meV. Where the carrier leaves its orbital on the defect, the difference of the two curves is extended as a straight line. Levels have Kumagai and Oba's correction (Phys. Rev. B 89, 195205), and count from that method's own band edges. The ions beyond the cell are added, as a second vibration that a point charge displaces, to the relaxation energies, Huang–Rhys factors, light, barriers and cross-sections. Cross-sections follow Alkauskas, Yan and Van de Walle (Phys. Rev. B 90, 075202), on each method's anharmonic curves. All take HSE06's electron–phonon coupling with the bands within 26 meV of the edge, uncorrected for the cell's charge, and a point charge's Sommerfeld factor at HSE06's harmonic mean mass. That analysis is by our own code. There is no spin–orbit coupling, dispersion term, vibrational entropy or narrowing of the gap by vibrations.", "lab_check": {"result": "This kind missed most of the marks that were set before it was compared with measurements. Only its levels passed. The figures are HSE06's, mostly for Si, Ge and GaN, and no gate oxide or silicon nitride was checked.", "levels": "Passed in HSE06 and DD-r²SCAN, and missed in the other two. 55 of 57 were found, and missed by 0.13 eV on average (10% of the gap), and by up to 0.67. DD-r²SCAN's missed by 0.13, HISS's by 0.18 and r²SCAN's by 0.28. Differences within a host missed by 0.14 eV, which is 90% of their mean size, though those over 0.2 eV had the right sign in 93% of pairs. The only three in oxides (Ga₂O₃ and ZnO) were all about 0.4 eV too shallow (34 to 71% of their depth). HSE06's gaps of GaN and AlN are 8% too narrow, and the other hybrids' 5 to 16% too wide. Oxides' gaps may be further off.", "relaxation_energies": "Missed. 20 were too large by 0.17 eV on average (53% of the measured mean), as an offset and not a factor, and the other hybrids' were larger still. In GaN about 0.07 eV of that comes from how the measured ones are defined. Changes within a host were good to 28%, and those over 0.1 eV had the right sign in 96% of pairs. Ten phonon energies were 37% too low, largely as they leave out the ions beyond the cell.", "light": "Missed. All 16 energies were too low, by 0.45 eV on average (17%; DD-r²SCAN's missed by 12% and HISS's by 11%) and by up to 1.3 in ZnO, though changes over 0.2 eV within a host all had the right sign. Ten widths in GaN were within 11% on average, but their order was unreliable.", "cross_sections": "Missed badly. 30 of 44 got a value. The 16 that release under three times their relaxation energy were off by a median factor of 10, and by up to 10⁵. The other 14 were off by a median factor of about 6,000, and by up to 10¹⁰ or more, nearly all too low, as were all 7 at attractive centres.", "barriers": "Missed. The cross-sections' own had a value for only 11, which missed by 0.02 eV on average, or as much as their size. Of the 16 classical barriers on the curves, 8 were under 0.1 eV, and the rest were 0.12 to 2.3 eV. So a high barrier or a small cross-section here doesn't show that the real capture is slow."}, "known_error": "A random sample, of 69 levels of 25 defects, was repeated in HSE06 in a cell about twice as large, at one k-point. In gaps over 2 eV the levels moved by 0.3% of the gap on average, the relaxation energies by 1.5% of their mean and the barriers by 5% of theirs. In narrower gaps those were 1.3%, 7% and 27%, the last mostly in a few cases. Cross-sections typically moved under twofold, but at worst by over 10⁵ (in Ge). By the later, fuller set of those repeats, about one in nine distances between the minima, and one in seven Huang–Rhys factors, moved by 10% or more. Searching 26 crossings in all coordinates changed their barriers by about 20% of their mean, and lowered 5 by over 0.1 eV. In a small cell, VASP's HSE06 repeated 172 sums of the two relaxation energies to 0.3% of their mean in the wider gaps, and to 0.5% in the narrower. In one more it ended in another electronic state, and was 55% higher. A barrier that rests on an extended curve is rough. Searching 61 defects again, with three times the random moves, found a lower state at 7 of their 183 stable charges (4%).", "definitions": "Q is the mass-weighted distance along the straight line from the higher charge's minimum (x = 0) to the lower's (x = 1). A charge's relaxation energy is its energy at the other's structure above its own minimum. Its phonon energy is from the cell's curvature along Q about that minimum, and its Huang–Rhys factor counts the phonons in its relaxation. A barrier on the curves is the least classical energy at which the two states meet, with the carrier at its band's edge. Tunnelling or a crossing off the line can make a real activation energy far lower, and a repulsive centre's field adds to it. Marcus's is (released − λ)²/4λ, for the mean relaxation energy λ, where the two are within twofold. A capture is inverted if it releases more than the final charge's relaxation energy. Light's energies are vertical ones, between the level and that band's edge. They're given where they lie in the gap and both charges keep the carrier on the defect, and don't show that it glows. A width is at half height, for a Gaussian. It takes one vibration along the line for all those in the cell, and so is narrower than they would give wherever soft and stiff ones both take part. A cross-section is for direct capture by many phonons alone, into one final structure, and is the coefficient over √(3kT/m), with the density-of-states mass. It leaves out capture through excited or hydrogen-like states, other vibrations, Auger capture and light, so a real one can be far larger. The carrier is taken to be in its band, though many oxides trap holes by themselves. A host's atom between the sites, with an empty site beside it, has sometimes just swung aside by about 1 Å, with its bonds whole. A small v is a vacancy.", "notes_with_values_in_HSE06_unless_they_name_another_method": ["Some of these results are doubtful; see the notes after them."], "band_gap_eV": {"HSE06": 5.77, "DD-r²SCAN": 6.95, "HISS": 6.62, "r²SCAN": 4.99}, "level_above_valence_band_eV": {"HSE06": 3.72, "DD-r²SCAN": 4.4, "HISS": 4.37, "r²SCAN": 3.06}, "distance_between_the_minima_u½Å": {"HSE06": 4.31, "DD-r²SCAN": 4.22, "HISS": 4.38, "r²SCAN": 4.02}, "longest_move_of_an_atom_Å": {"HSE06": 0.48, "DD-r²SCAN": 0.48, "HISS": 0.49, "r²SCAN": 0.45}, "part_of_each_relaxation_energy_from_ions_beyond_the_cell_eV": 0.21, "states": [{"charge": -2, "net_spin_μB": 1, "structure_in_HSE06": "One Ge lies between the sites, with 3 N at 1.84 to 1.85 Å. One Al lies on a 4-fold site of Si, with 4 N at 1.83 to 1.85 Å. A 4-fold site of Si is empty, 1.14 Å from the Ge and 4.65 Å from the Al. Those two atoms are 3.64 Å apart.", "relaxation_energy_eV": {"HSE06": 1.22, "DD-r²SCAN": 1.28, "HISS": 1.35, "r²SCAN": 1.13}, "phonon_energy_meV": {"HSE06": 20, "DD-r²SCAN": 21, "HISS": 21, "r²SCAN": 21}, "Huang_Rhys_factor": {"HSE06": 52.0, "DD-r²SCAN": 53.0, "HISS": 57.0, "r²SCAN": 46.0}}, {"charge": -3, "net_spin_μB": 0, "structure_in_HSE06": "One Ge lies between the sites, with 3 N at 1.96 to 2.00 Å. One Al lies on a 4-fold site of Si, with 4 N at 1.83 to 1.84 Å. A 4-fold site of Si is empty, 1.63 Å from the Ge and 4.63 Å from the Al. Those two atoms are 3.27 Å apart.", "relaxation_energy_eV": {"HSE06": 1.55, "DD-r²SCAN": 1.61, "HISS": 1.69, "r²SCAN": 1.45}, "phonon_energy_meV": {"HSE06": 26, "DD-r²SCAN": 26, "HISS": 26, "r²SCAN": 26}, "Huang_Rhys_factor": {"HSE06": 54.0, "DD-r²SCAN": 54.0, "HISS": 58.0, "r²SCAN": 49.0}}], "electron_capture": {"reaction": "Al_Si–Ge_Si(-2) + e⁻ → Al_Si–Ge_Si(-3)", "centre": "repulsive", "energy_released_eV": {"HSE06": 2.05, "DD-r²SCAN": 2.56, "HISS": 2.25, "r²SCAN": 1.93}, "barrier_on_the_curves_eV": {"HSE06": 0.03, "HISS": 0.04, "r²SCAN": 0.03}, "Marcus's_barrier_eV": {"HSE06": 0.08, "DD-r²SCAN": 0.21, "HISS": 0.09, "r²SCAN": 0.08}, "emitted_light_eV": {"HSE06": 0.49, "DD-r²SCAN": 0.95, "HISS": 0.56, "r²SCAN": 0.48}, "its_width_at_0_K_eV": {"DD-r²SCAN": 0.6}, "absorbed_light_that_frees_the_carrier_eV": {"HSE06": 3.27, "DD-r²SCAN": 3.84, "HISS": 3.6, "r²SCAN": 3.06}, "doubts_on_the_cross_section": "A point charge overstates the repulsion of so heavy or weakly screened a carrier.", "direct_multiphonon_cross_section_at_300_K_cm²": {"HSE06": 1.7e-20, "DD-r²SCAN": 1.8e-21, "HISS": 1.4e-20, "r²SCAN": 1.5e-20}, "its_range_among_the_hybrids_in_decades": 1.0, "in_HSE06": {"coupling_eV_per_u½Å": 0.011, "coupling_taken_at": "Al_Si–Ge_Si(-3)", "Sommerfeld_factor_at_300_K": 1.1e-05, "coefficient_at_300_K_cm³_per_s": 2.4e-13, "cross_section_cm²": {"150 K": 3.8e-22, "450 K": 9.9e-20}, "its_activation_energy_near_300_K_eV": 0.12}}, "hole_capture": {"reaction": "Al_Si–Ge_Si(-3) + h⁺ → Al_Si–Ge_Si(-2)", "centre": "attractive", "energy_released_eV": {"HSE06": 3.72, "DD-r²SCAN": 4.4, "HISS": 4.37, "r²SCAN": 3.06}, "barrier_rests_on_an_extended_curve_in": "HSE06, HISS and r²SCAN", "barrier_on_the_curves_eV": {"DD-r²SCAN": "not found, as too few points count"}, "Marcus's_barrier_eV": {"HSE06": 0.98, "DD-r²SCAN": 1.51, "HISS": 1.34, "r²SCAN": 0.61}, "emitted_light_eV": {"HSE06": 2.5, "DD-r²SCAN": 3.11, "HISS": 3.02, "r²SCAN": 1.93}, "its_width_at_0_K_eV": {"HSE06": 0.5, "DD-r²SCAN": 0.52, "HISS": 0.53, "r²SCAN": 0.49}, "absorbed_light_that_frees_the_carrier_eV": {"HSE06": 5.27, "DD-r²SCAN": 6.0, "HISS": 6.06, "r²SCAN": 4.51}, "doubts_on_the_cross_section": "In HSE06 the capture releases over three times its relaxation energy, where one vibration gives far too little, and other routes usually take over. An attractive centre often captures much faster through its hydrogen-like states.", "direct_multiphonon_cross_section_at_300_K_cm²": {"HSE06": "under 1e-24", "HISS": "under 1e-24", "r²SCAN": 9.8e-21}, "in_HSE06": {"coupling_eV_per_u½Å": 0.019, "coupling_taken_at": "Al_Si–Ge_Si(-2)", "Sommerfeld_factor_at_300_K": 62.0}}, "agreement_between_methods": {"the_level_lies": {"in the gap's upper half": "HSE06, DD-r²SCAN, HISS and r²SCAN"}, "the_lower_barrier_on_the_curves_is": {"the electron's": "HSE06, HISS and r²SCAN"}, "the_electron's_capture_is": {"inverted": "HSE06, DD-r²SCAN, HISS and r²SCAN"}, "the_hole's_capture_is": {"inverted": "HSE06, DD-r²SCAN, HISS and r²SCAN"}, "range_of_λ_among_the_hybrids_as_percent_of_its_mean": 9}, "atoms_in_HSE06": {"orbital_that_takes_the_carrier": "By Löwdin's projections at x = 0.4 and one k-point, which can make like atoms differ, it has 56% on Ge1 (mostly p), 12% on N5 (mostly p), 6% on N6 (mostly p), 6% on N8 (mostly p) and 6% on N7 (mostly p), and 1% on the half of the atoms that is furthest from the defect.", "bonds_and_near_distances_that_change_most_Å_from_-2_to_-3": ["N8–Ge1 1.854 → 2.003", "N7–Ge1 1.854 → 2.003", "N5–Ge1 1.844 → 1.957", "Si2–N7 1.719 → 1.693", "Si1–N8 1.719 → 1.693", "N5–Si3 1.708 → 1.684"], "columns": "atom | place at x = 0, in Å from the defect's middle | move to x = 1, in Å | moments at x = 0 and 1, in μB | Bader charges likewise", "nearest_atoms": ["Ge1 | -0.65 -0.64 0.00 | -0.08 0.48 0.00 | 0.47 0.00 | 1.64 1.15", "Al1 | 1.31 2.42 0.00 | 0.01 -0.03 0.00 | 0.01 0.00 | 2.51 2.51", "N1 | -0.88 -3.56 0.00 | 0.00 -0.06 0.00 | 0.00 0.00 | -2.31 -2.31", "N2 | 3.00 3.12 0.00 | 0.00 0.00 0.00 | 0.00 0.00 | -2.40 -2.40", "N3 | 0.45 2.87 -1.55 | 0.01 0.00 0.00 | 0.00 0.00 | -2.41 -2.41", "N4 | 0.45 2.87 1.55 | 0.01 0.00 0.00 | 0.00 0.00 | -2.41 -2.41", "N5 | -2.43 -1.10 0.00 | 0.00 -0.02 0.00 | 0.12 0.00 | -2.15 -2.23", "N6 | 1.59 0.59 0.00 | 0.14 0.01 0.00 | 0.07 0.00 | -2.37 -2.39", "N7 | 0.21 -1.19 -1.55 | -0.03 0.07 0.04 | 0.07 0.00 | -2.16 -2.22", "N8 | 0.21 -1.19 1.55 | -0.03 0.07 -0.04 | 0.07 0.00 | -2.16 -2.22", "Si1 | 1.65 -0.26 1.49 | -0.01 -0.02 -0.02 | 0.02 0.00 | 3.19 3.19", "Si2 | 1.65 -0.26 -1.50 | -0.01 -0.02 0.02 | 0.02 0.00 | 3.19 3.19", "Si3 | -3.17 -0.63 1.47 | 0.00 -0.03 -0.03 | 0.01 0.00 | 3.19 3.19"]}, "curves_in_HSE06": {"columns": "x | Q in u½Å | the cell's energy in eV above its own minimum, of Al_Si–Ge_Si(-2) | of Al_Si–Ge_Si(-3). Brackets mark a point that the curve leaves out, as one charge's electrons are changing their state there or before it, and a dash one that wasn't obtained.", "points": ["-2.13 | -9.17 | 1.969 | –", "-1.51 | -6.49 | 1.111 | (4.536)", "-0.89 | -3.82 | 0.527 | (3.708)", "-0.38 | -1.66 | 0.118 | 2.382", "0.00 | 0.00 | 0.000 | 1.348", "0.20 | 0.86 | 0.037 | 0.889", "0.40 | 1.72 | 0.154 | 0.511", "0.60 | 2.59 | 0.356 | 0.230", "0.80 | 3.45 | 0.644 | 0.058", "1.00 | 4.31 | 1.016 | 0.000", "1.31 | 5.65 | 1.737 | 0.140", "1.65 | 7.10 | (2.510) | 0.591", "2.01 | 8.64 | – | 1.380", "2.41 | 10.37 | – | 2.567"]}, "host_crystal": {"primitive_cell_Å": ["0.0000 0.0000 -2.9061", "3.8027 -6.5865 0.0000", "-7.6055 0.0000 0.0000"], "supercell_matrix": [[0, 2, 1], [0, 1, -1], [-4, -1, 0]], "nearest_image_Å": 13.2, "means_over_directions_in_r²SCAN": {"optical_permittivity": 4.02, "static_permittivity": 7.75, "mean_longitudinal_optical_phonon_meV": 130}, "masses_of_one_band_and_valley_in_HSE06": {"electron": {"density_of_states": 0.71, "harmonic_mean": 0.47}, "hole": {"density_of_states": 1.0, "harmonic_mean": 0.96}}}, "notes_on_the_results": {"notes_with_values_in_HSE06_unless_they_name_another_method": ["This Al_Si–Ge_Si(-2) lies 0.30 eV above the lowest that was found at that charge, and so is metastable. The level between the two charges' lowest states is at 4.01 eV from the valence band's edge.", "In Al_Si–Ge_Si(-2), Ge has left its site.", "Al_Si–Ge_Si(-2) is never the lowest charge (a negative U), by at least 1.03 eV: -1 and -3 are equal at 5.04 eV from the valence band's edge.", "In Al_Si–Ge_Si(-3), Ge has left its site.", "In the search for starts this pair at -2 and -3 lay above its separated parts at every Fermi level, so there it isn't bound, and would last only while they can't move."]}, "run_times": ["HSE06 relaxation and search for lower electronic states in our DFT code, 4 runs (168 atoms): 17 to 21 s each on one H100.", "HSE06 in our DFT code: both charges' relaxations, the points of both curves, and the searches for lower electronic states (168 atoms): 151 s on one H100.", "HSE06 relaxation of the perfect supercell, and band edges in the primitive cell, in our DFT code (168 atoms): 27 s on one H200.", "HSE06 electron–phonon couplings with the band edges in our DFT code (168 atoms): 121 s on one H100.", "DD-r²SCAN in our DFT code: both charges' relaxations, the points of both curves, and the searches for lower electronic states (168 atoms): 221 s on one H100.", "DD-r²SCAN relaxation of the perfect supercell, and band edges in the primitive cell, in our DFT code (168 atoms): 17 s on one H200.", "HISS in our DFT code: both charges' relaxations, the points of both curves, and the searches for lower electronic states (168 atoms): 234 s on one H100.", "HISS relaxation of the perfect supercell, and band edges in the primitive cell, in our DFT code (168 atoms): 37 s on one H200.", "r²SCAN in our DFT code: both charges' relaxations, the points of both curves, and the searches for lower electronic states (168 atoms): 470 s on 32 vCPUs (Intel Xeon 6975P-C).", "r²SCAN relaxation of the perfect supercell, and band edges in the primitive cell, in our DFT code (168 atoms): 12 s on 32 vCPUs (AMD EPYC)."]}